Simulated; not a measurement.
{"formula": "Pt3AlB", "space_group": "R-3c", "property": "optical response and colour of a metal", "method": {"name": "r²SCAN", "program": "dft", "known_error": "In our tests on 21 metals, its reflectance near 633 nm missed the measured one by 4 percentage points in the median, but by 19 to 28 in copper, TiN and AuAl₂, and in an earlier test by 38 in VN."}, "notes": ["The spectrum is that of independent particles, without local fields or spin–orbit coupling. The free electrons' damping isn't calculated, but taken as 0.1 eV. The transitions between bands are smeared by 0.1 eV, and their lifetimes, which would smooth peaks and dips, are left out.", "A reflectance is a flat surface's at normal incidence, and the colour is that of its mirror reflection in daylight. They and ε are means over polarisations. The film is free-standing and has that mean ε, and the sunlight is AM1.5G. The sphere is far smaller than the wavelength, and a value for a range is a mean over photon energy.", "The lowest plasmon is taken as the first energy at which ε₁ rises through zero with an ε₂ under 2, or under 5 if that zero is sharp. The strongest peak of energy loss can lie far higher. Over 8 eV ε₁ often grazes zero, so the plasmon can be many eV wide, and another zero could have counted. Its energy hasn't been tested against measurement."], "structure": {"cell": {"a": 6.412, "c": 11.482}, "sites": [["Pt", "18e", 0.3851, 0, 0.25], ["Al", "6a", 0, 0, 0.25], ["B", "6b", 0, 0, 0]], "relaxed_in": "r²SCAN", "starting_structure": "a calculated one from the Open Quantum Materials Database"}, "values": {"unscreened_plasma_energy_of_free_electrons_eV": 5.09, "least_unscreened_plasma_energy_over_polarisations_eV": 4.83, "polarisation_of_plasmon_and_onset": "none, as they are those of the mean ε", "lowest_plasmon_eV": 16.52, "interband_onset_eV": null, "reflectance_percent": {"450 nm": 50, "550 nm": 50, "633 nm": 50, "650 nm": 49}, "permittivity_at_633_nm": {"ε1": 10, "ε2": 21}, "interband_ε2": {"0.5 eV": 0.8, "0.75 eV": 9.2, "1 eV": 12, "1.25 eV": 17, "1.5 eV": 16, "2 eV": 21, "3 eV": 18, "5 eV": 8.4}, "colour_CIELAB": {"L*": 76, "a*": -1, "b*": -1, "C*": 1}, "sunlight_absorbed_by_an_opaque_piece_percent": 49, "daylight_through_a_10_nm_film_percent": 21, "width_of_hyperbolic_range_eV": 0.0, "absorption_of_a_small_sphere_in_water_um2_per_um3": {"400 to 700 nm": 11, "700 to 1350 nm": 5.7}, "mean_interband_ε2_from_800_to_2500_nm": 12}, "ground_state": {"method": "r²SCAN", "program": "dft", "energy_above_hull_meV_per_atom": 6, "magnetic_order": "none"}, "notes_on_the_results": {"notes": ["The free electrons' plasma energy is 5.09 eV (5.2 across c and 4.8 along c). The mean ε₁ first rises through zero at 0.96 eV, but with an ε₂ of 14 that is too damped to count as a plasmon. The lowest zero that is sharp, or has little loss, is the plasmon at 16.52 eV.", "Up to 8 eV, the mean ε₂ of the transitions between bands has a local peak of 23 at 2.4 eV. It is already over 1 at 0.3 eV, the lowest energy that is looked at, so no onset is given. A clear window, in which it stays under 1 just above the plasmon, is looked for only where the plasmon lies under 5 eV.", "At 633 nm, depending on the polarisation, it reflects 51% across c and 48% along c, a contrast of 3 points.", "Between 0.5 and 5 eV, a small sphere of it in water absorbs with its most prominent peak at 0.93 eV, where its cross-section for each volume is 7.1 μm² per μm³ and ε is −1.2 + 12i for the polarisation that absorbs most. By 5 eV that cross-section has risen further, to 54. The sphere's plasmon needs ε₁ near −3.5 and a small ε₂.", "From 6.46 eV to 8 eV, the highest that is looked at, ε₁ is negative for one polarisation and positive for another, and that is the widest of several such stretches. But to count as hyperbolic it has to be larger in size than ε₂ in both, and no such range is 0.05 eV wide. Within that stretch it comes nearest at 7.56 eV, where ε is −2.4 + 6.4i across c and 0.81 + 5.4i along c.", "The remaining notes are on the crystal's structure and ground state.", "The crystal's relaxation began in space group R-3 with 10 atoms in the primitive cell, and ended within 0.03 Å of the higher symmetry of space group R-3c."]}, "run_times": {"this_property": ["r²SCAN single point with independent-particle optics (10 atoms, 484 k-points, 242-point k-mesh for the optics, 135 bands, k·p interpolation between the k-points): 67 s on 4 vCPUs (AMD EPYC)."]}}